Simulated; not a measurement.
{"formula": "BaIrSbO6", "space_group": "P312", "property": "infrared spectrum", "method": {"name": "r²SCAN, from the harmonic vibrations at Γ and the Born charges, with those charges from Berry phases, and with the electronic permittivity in HSE06", "program": "dft", "known_error": "In our tests of r²SCAN on 200 measured infrared and Raman lines of 41 crystals, half of the frequencies were within 1.6% and nine in ten within 7%, soft ones worst, but no intensity was compared with a measurement; none of those tests was on a magnet."}, "notes": ["In our tests HSE06's electronic permittivity was 5% below the measured one in MnO, and 7 to 25% below PBEsol+U's in four oxides.", "By symmetry, the optical modes are 3A1, seen in Raman spectra alone; 5A2, seen in infrared spectra alone; and 8E, seen in both Raman and infrared spectra.", "Only a few kinds of bond are examined in naming a mode's motion, so it may also stretch others.", "The lines are at their harmonic, transverse frequencies. Stability away from Γ wasn't calculated. Intensities are areas, averaged over directions and for a mole of the formula as it's written. A relative one has the largest as 100, and is null where symmetry forbids the line. Brackets give the direction of the field that is absorbed. Only the main shares of the kinetic energy are given.", "The remaining notes are on the crystal's structure and ground state.", "The ground state's two gaps alone don't show whether spin–orbit coupling has inverted the bands.", "With spin–orbit coupling a gap in r²SCAN is usually too narrow, unless the bands are inverted, so it needn't be nearer the real one than the gap without.", "The magnetic orders were compared without spin–orbit coupling, which is strong on Ir, and can change which is lowest.", "r²SCAN can choose the wrong magnetic order, or give one to a crystal that really has none."], "caution": "Some of these results are doubtful; see the notes after them.", "structure": {"cell": {"a": 5.304, "c": 5.761}, "sites": [["Ba", "1a", 0, 0, 0], ["Ir", "1d", "1/3", "2/3", 0.5], ["Sb", "1f", "2/3", "1/3", 0.5], ["O", "6l", 0.0047, 0.3886, 0.3073]], "relaxed_in": "r²SCAN", "starting_structure": "a calculated one from the Alexandria database"}, "values": {"infrared_active_lines": 13, "strongest_line_cm-1": 435, "its_intensity_km_per_mol": 2401, "total_intensity_km_per_mol": 5929, "highest_polar_longitudinal_frequency_cm-1": 686, "lines": [{"frequency_cm-1": 87, "symmetry": "E (⊥ c)", "relative_intensity": 6, "raman_active": true, "kinetic_energy": "Ba 75%"}, {"frequency_cm-1": 107, "symmetry": "A2 (∥ c)", "relative_intensity": 5, "raman_active": false, "kinetic_energy": "Ba 64%, Ir 20%, O 17%"}, {"frequency_cm-1": 157, "symmetry": "A2 (∥ c)", "relative_intensity": 0, "raman_active": false, "kinetic_energy": "Sb 65%, Ir 24%"}, {"frequency_cm-1": 202, "symmetry": "E (⊥ c)", "relative_intensity": 1, "raman_active": true, "kinetic_energy": "O 94%"}, {"frequency_cm-1": 240, "symmetry": "A2 (∥ c)", "relative_intensity": 1, "raman_active": false, "kinetic_energy": "O 87%"}, {"frequency_cm-1": 261, "symmetry": "A1", "relative_intensity": null, "raman_active": true, "kinetic_energy": "O 100%"}, {"frequency_cm-1": 266, "symmetry": "E (⊥ c)", "relative_intensity": 11, "raman_active": true, "kinetic_energy": "Sb 55%, O 24%, Ir 21%"}, {"frequency_cm-1": 305, "symmetry": "E (⊥ c)", "relative_intensity": 10, "raman_active": true, "kinetic_energy": "O 78%, Ir 21%"}, {"frequency_cm-1": 435, "symmetry": "E (⊥ c)", "relative_intensity": 100, "raman_active": true, "kinetic_energy": "O 94%", "motion": "stretches Ir–O"}, {"frequency_cm-1": 512, "symmetry": "E (⊥ c)", "relative_intensity": 61, "raman_active": true, "kinetic_energy": "O 93%", "motion": "stretches Sb–O"}, {"frequency_cm-1": 544, "symmetry": "A2 (∥ c)", "relative_intensity": 2, "raman_active": false, "kinetic_energy": "O 93%", "motion": "stretches Sb–O"}, {"frequency_cm-1": 547, "symmetry": "E (⊥ c)", "relative_intensity": 18, "raman_active": true, "kinetic_energy": "O 98%", "motion": "stretches Ir–O"}, {"frequency_cm-1": 614, "symmetry": "A2 (∥ c)", "relative_intensity": 33, "raman_active": false, "kinetic_energy": "O 82%", "motion": "stretches Ir–O"}, {"frequency_cm-1": 620, "symmetry": "A1", "relative_intensity": null, "raman_active": true, "kinetic_energy": "O 100%", "motion": "stretches Sb–O"}, {"frequency_cm-1": 645, "symmetry": "E (⊥ c)", "relative_intensity": 0, "raman_active": true, "kinetic_energy": "O 95%", "motion": "stretches Sb–O"}, {"frequency_cm-1": 677, "symmetry": "A1", "relative_intensity": null, "raman_active": true, "kinetic_energy": "O 100%", "motion": "stretches Ir–O"}]}, "ground_state": {"method": "r²SCAN", "program": "dft", "energy_above_hull_meV_per_atom": 39, "magnetic_order": "antiferromagnetic"}, "notes_on_the_results": {"notes": ["The Born charges, as means over directions and each element's atoms, are 3.00 for Ba, 3.81 for Ir, 4.41 for Sb and −1.87 for O. A line's dipole needn't follow from the mean Born charges, since their principal values run from 2.60 to 3.80 for Ba, from 2.62 to 4.40 for Ir, from 1.66 to 5.79 for Sb and from −3.18 to −0.81 for O.", "Spin–orbit coupling more than halves the gap in r²SCAN, so these values, which leave it out, may be far off.", "The remaining notes are on the crystal's structure and ground state.", "Without a U, the gap in r²SCAN of a compound with moments on an open d shell can be several times too narrow.", "By the formula's charges, its Ir has four 5d electrons, and in an octahedron spin–orbit coupling usually leaves such an ion with no moment (J = 0). So the real crystal may well have no moments on Ir, and no order of them. In our tests K₂OsBr₆ and Ba₂YIrO₆ kept their moments even with the coupling, though both are really non-magnetic (Warzanowski et al., doi:10.1103/PhysRevB.108.125120, 2023; and Hammerath et al., arXiv:1707.06027, 2017)."]}, "run_times": {"this_property": ["r²SCAN finite-difference Γ-point phonons with their ground state (18 atoms, 196 k-points, spin-polarised): 8.8 min on 16 vCPUs (Intel Xeon).", "r²SCAN single point with Berry-phase polarisation, 10 runs (18 atoms, 196 k-points, spin-polarised): 8 to 90 s each on 16 vCPUs, summing to 5.9 min.", "HSE06 single point (18 atoms, 32 k-points, spin-polarised): 27 s on 16 vCPUs (AMD EPYC).", "HSE06 DFPT permittivity and Born charges with their ground state (18 atoms, 32 k-points, further k-points of its own for the field's response, spin-polarised): 4.4 min on 32 vCPUs (Intel Xeon).", "Together these used 6.4 vCPU-hours."]}}